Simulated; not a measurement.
{"formula": "LaSeF", "space_group": "P6_3/mmc", "property": "Seebeck coefficient against doping and temperature", "of": {"carriers": "electrons"}, "method": {"name": "Boltzmann equation at a constant relaxation time, on r²SCAN's bands with spin–orbit coupling", "program": "The DFT code and BoltzTraP2 26.3.1", "known_error": "In our only tests with gaps over 1 eV in r²SCAN, on three oxides and TiCoSb, whose gaps reach 2.2 eV, it fell short of all 14 measured coefficients, typically by a third. Our checks add no k-points between the lines that a note describes, so a value can occasionally be off by several times what they show, above all where many bands cross near an edge, as in a supercell."}, "notes": ["Each mass is that of one parabolic band with as many electrons and the same conductivity or Seebeck coefficient.", "The values without an axis are for grains of all orientations side by side.", "While one sign of carrier conducts, the coefficient depends on how the relaxation time changes with energy, and not on its length. The second set of values has scattering in proportion to the density of states, which in doped crystals missed measurements by more, nearly always falling short, and sometimes had the wrong sign.", "Doping only moves the Fermi level in the static crystal's bands, which is crude at 10²¹ per cm³. Phonon drag and polarons are left out, and whether the crystal can be so doped or so heated isn't calculated.", "The remaining notes are on the crystal's structure and ground state.", "The gap in r²SCAN is typically 20 to 30% too narrow, by our tests."], "caution": "Some of these results are doubtful; see the notes after them.", "structure": {"cell": {"a": 4.223, "c": 8.247}, "sites": [["La", "2c", "1/3", "2/3", 0.25], ["Se", "2a", 0, 0, 0], ["F", "2d", "1/3", "2/3", 0.75]], "relaxed_in": "r²SCAN", "starting_structure": "a calculated one from the Materials Project"}, "values": {"net_doping_per_cm3": [1e+18, 1e+19, 1e+20, 1e+21], "seebeck_coefficient_microvolt_per_K": {"300 K": [-392, -203, -65, null], "600 K": [-485, -290, -121, null], "900 K": [-543, -347, -167, -73]}, "seebeck_coefficient_with_scattering_by_density_of_states_microvolt_per_K": {"300 K": [-343, -158, -35, null], "600 K": [-430, -236, -73, null], "900 K": [-481, -285, -106, 23]}, "seebeck_coefficient_by_axis_microvolt_per_K": {"a": {"300 K": [-391, -202, -64, null], "600 K": [-482, -288, -117, null], "900 K": [-538, -341, -160, -52]}, "c": {"300 K": [-393, -204, -67, null], "600 K": [-489, -294, -126, null], "900 K": [-551, -355, -176, -93]}}, "conductivity_over_relaxation_time_1e18_per_ohm_m_s": {"300 K": [0.06, 0.59, 5.2, null], "600 K": [0.055, 0.54, 5.0, null], "900 K": [0.05, 0.5, 4.6, 28]}, "conductivity_over_relaxation_time_by_axis_1e18_per_ohm_m_s": {"a": {"300 K": [0.054, 0.53, 4.6, null], "600 K": [0.049, 0.49, 4.4, null], "900 K": [0.044, 0.44, 4.0, 20]}, "c": {"300 K": [0.071, 0.7, 6.4, null], "600 K": [0.067, 0.66, 6.2, null], "900 K": [0.063, 0.62, 5.9, 42]}}, "undoped_seebeck_coefficient_microvolt_per_K": {"900 K": -390}, "undoped_seebeck_coefficient_with_scattering_by_density_of_states_microvolt_per_K": {"900 K": -971}, "undoped_seebeck_coefficient_by_axis_microvolt_per_K": {"a": {"900 K": -356}, "c": {"900 K": -439}}, "undoped_conductivity_over_relaxation_time_1e18_per_ohm_m_s": {"900 K": 1.9e-05}, "undoped_conductivity_over_relaxation_time_by_axis_1e18_per_ohm_m_s": {"a": {"900 K": 1.7e-05}, "c": {"900 K": 2.3e-05}}, "undoped_carriers_of_each_sign_per_cm3": {"900 K": 250000000000000.0}, "fermi_level_above_the_conduction_band_bottom_eV": {"300 K": [-0.05, 0.02, 0.16, null], "600 K": [-0.16, -0.04, 0.14, null], "900 K": [-0.3, -0.11, 0.11, 0.49]}, "conductivity_mass_in_electron_masses": {"300 K": [0.47, 0.48, 0.54, null], "600 K": [0.51, 0.52, 0.57, null], "900 K": [0.56, 0.57, 0.61, 1.0]}, "seebeck_mass_in_electron_masses": {"300 K": [0.45, 0.46, 0.48, null], "600 K": [0.47, 0.47, 0.49, null], "900 K": [0.49, 0.49, 0.51, 0.84]}, "highest_power_factor_over_relaxation_time_1e10_W_per_m_K2_s": {"300 K": 2.7, "600 K": 7.3, "900 K": 15}, "doping_at_that_power_factor_per_cm3": {"300 K": 3e+19, "600 K": 8e+19, "900 K": 1e+21}, "seebeck_coefficient_at_that_power_factor_microvolt_per_K": {"300 K": -132, "600 K": -137, "900 K": -73}, "with_a_coefficient_of_at_least_100_microvolt_per_K": {"highest_power_factor_over_relaxation_time_1e10_W_per_m_K2_s": {"900 K": 13}, "doping_at_that_power_factor_per_cm3": {"900 K": 2e+20}, "seebeck_coefficient_at_that_power_factor_microvolt_per_K": {"900 K": -135}}, "gap_of_these_bands_eV": 2.0}, "ground_state": {"method": "r²SCAN", "program": "dft", "energy_above_hull_meV_per_atom": 0, "magnetic_order": "none"}, "notes_on_the_results": {"notes": ["The bands have a gap of 2.00 eV, against a gap of 2.14 eV without spin–orbit coupling. r²SCAN puts empty f bands too low and filled ones too high, so these results would be unreliable if the narrow f bands of La lay near a band edge, which this calculation doesn't tell.", "Within 0.3 eV of their bottom, the conduction bands have minima at Γ (one valley).", "The sums count the calculated bands' states within 1.2 eV of the band edges, with BoltzTraP2's limit on the Fermi function's argument (fd._FD_XMAX) set to 60. For the second set, our script finds the mean squared velocity at each energy in bins of 0.005 meV, on up to eight randomly shifted k-meshes.", "BoltzTraP2 interpolated the bands from 163 k-points that symmetry leaves distinct, and misses further points near the edges by about 1 meV. The crystal's lattice planes lie up to 8.2 Å apart, so each k-point near a band edge was put on a line of 20 across the zone, at right angles to those planes. As a check, the sums were repeated with lines of half as many, and with a Fourier series that is smoother from one line to the next, each time with other random shifts. That changes the given tables of Seebeck coefficients and conductivities by 1% or less, with a coefficient's size taken as at least 86 μV/K and at most 500.", "The undoped values hang on the gap, and the coefficient above all on the assumption that electrons and holes have the same relaxation time. At 900 K they hold only for a perfect crystal, since a real one's defects can outnumber so few carriers. At 300 and 600 K so few carriers cross the gap that they aren't given.", "A null Seebeck coefficient at one doping is where the Fermi level would lie over 0.5 eV beyond the gap, which wasn't calculated.", "The highest power factor is sought among the dopings of 10¹⁷ to 10²¹ per cm³ that give the coefficient the carriers' own sign, and leave the Fermi level within 0.5 eV of the gap. At 900 K it is still rising at one of those limits. At 900 K its coefficient is under 100 μV/K in size, so the carriers' own conduction of heat would leave a poor thermoelectric.", "The remaining notes are on the crystal's structure and ground state.", "Only estimates put some other structures of this formula higher, so one may still be lower. They rest partly on a stored DFT result in the DFT code's r²SCAN+D4, shifted by a fit to the scale of the DFT code's r²SCAN, and partly on structures that a learned potential relaxed, and DFT didn't."]}, "run_times": {"this_property": ["r²SCAN+SOC single point with band energies, 4 runs (6 atoms, 108 k-points): from 11 s (bands at 3 k-points) to 30 s (bands at 117 k-points) on 4 vCPUs, summing to 74 s.", "BoltzTraP2, band interpolation and Boltzmann transport, 3 runs (6 atoms, 7 bands): from 10 s (163 irreducible k-points) to 12 s (103 irreducible k-points) on 4 vCPUs (AMD EPYC), summing to 33 s.", "BoltzTraP2, band interpolation and search for valleys (6 atoms, 7 bands, 52 irreducible k-points): 3 s on 4 vCPUs (AMD EPYC).", "Together these used 7.3 vCPU-minutes."]}}